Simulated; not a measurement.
{"formula": "CaZnOS", "space_group": "P6_3mc", "property": "relaxed structure and formation energy", "method": {"name": "r²SCAN", "program": "dft", "known_error": "On compounds other than oxides and halides in our tests, it missed measured formation enthalpies by 0.06 eV per atom and volumes by 1.6% on average. Its competing phases and elements may have used any of our builds. Put on one zero, their energies agreed within 0.13 meV per atom in nine of ten, but about one magnetic run in fifty ended in another state."}, "notes": ["A learned potential took the relaxation's first steps, and DFT finished it. No distortion of lower symmetry was looked for, except any that an order of spins or orbitals brings, so the crystal may be unstable against one.", "The hull is built from a list of measured and predicted phases of these elements, in the same method. Most of those were relaxed by a learned potential and then loosely by DFT, which in a few left the potential's cell as it was.", "Our list of phases has no other structure of this formula, so none was compared.", "The gap in r²SCAN is typically 20 to 30% too narrow, by our tests."], "structure": {"cell": {"a": 3.75, "c": 11.333}, "sites": [["Ca", "2b", "1/3", "2/3", 0], ["Zn", "2a", 0, 0, 0.229], ["O", "2a", 0, 0, 0.0616], ["S", "2b", "1/3", "2/3", 0.3107]], "relaxed_in": "r²SCAN", "before_relaxation": {"source": "a calculated one from the Materials Project", "space_group": "P6_3mc", "cell": {"a": 3.779, "c": 11.515}, "sites": [["Ca", "2b", "1/3", "2/3", 0], ["Zn", "2a", 0, 0, 0.2287], ["O", "2a", 0, 0, 0.0609], ["S", "2b", "1/3", "2/3", 0.3107]]}}, "values": {"formation_energy_eV_per_atom": -2.095, "energy_above_hull_meV_per_atom": 5, "cohesive_energy_eV_per_atom": 4.43, "band_gap_eV": 3.39, "gap_is_direct": true, "least_direct_gap_eV": 3.39, "density_g_per_cm3": 3.69, "volume_Å3_per_atom": 17.26, "magnetic_order": "none", "dimensions_of_bonding": 3, "is_polar": true, "nearest_neighbours_Å": {"Zn–O": 1.9, "Ca–O": 2.28, "Zn–S": 2.35}, "neighbours": {"Ca": "3 O at 2.28 Å and 3 S at 3.05 Å [CaO₃S₃ octahedron, angles 76 to 111°; 1 more S at 3.52 Å]", "Zn": "1 O at 1.90 Å and 3 S at 2.35 Å [ZnOS₃ tetrahedron, angles 106 to 113°]", "O": "1 Zn at 1.90 Å and 3 Ca at 2.28 Å", "S": "3 Zn at 2.35 Å and 3 Ca at 3.05 Å"}, "shortest_distances_of_other_pairs_Å": {"Ca–Zn": 3.38, "Ca–Ca": 3.75, "Zn–Zn": 3.75}, "lowest_mixture_of_other_formulas": [{"formula": "CaO", "space_group": "Fm-3m", "share_of_atoms": 0.5, "formation_energy_eV_per_atom": -3.219, "structure_is_from": "the Materials Project"}, {"formula": "ZnS", "space_group": "F-43m", "share_of_atoms": 0.5, "formation_energy_eV_per_atom": -0.982, "structure_is_from": "the Materials Project"}], "energy_above_that_mixture_meV_per_atom": 5}, "measured": ["The measured optical gap is 4.5 eV, the peak of the host exciton's band, not its onset, at 10 K, by luminescence excitation spectroscopy, on a powder, taken here to be of the form with space group P6_3mc (Budde et al., Optical Materials, 2017).", "Measured: band gap 4.27 eV (powder, diffuse reflectance).", "Measured: band gap 3.7 eV (experimental value quoted from Sambrook et al. 2007).", "Measured: band gap 3.7 eV (hexagonal).", "Measured: density 3.66 g/cm³ (hexagonal, calculated from lattice parameters)."], "notes_on_the_results": {"notes": ["Through its 3 O and 3 S, Ca shares edges with 6 Ca and 3 Zn, and corners with 6 Zn. Through its 1 O and 3 S, Zn shares edges with 3 Ca, and corners with 6 Ca and 6 Zn (Zn–S–Zn 106°).", "The formation energy is relative to fcc Ca, hcp Zn, O₂ molecules and orthorhombic S₈.", "The relaxed crystal is itself among the listed phases, one from the Materials Project, and the Materials Project or the COD lists a sample in its space group.", "No moments survive from a start with parallel spins.", "The band gap is direct, at Γ."]}, "run_times": {"relaxation_and_ground_state": ["r²SCAN single point, 2 runs (8 atoms): 8 s (72 k-points, spin-polarised) and 9 s (400 k-points) on 4 vCPUs (AMD EPYC).", "r²SCAN relaxation (8 atoms, 72 k-points, 5 steps): 8 s on 4 vCPUs (AMD EPYC).", "r²SCAN single point with band energies, 2 runs (8 atoms, 72 k-points): 6 s (bands at 3 k-points) and 11 s (bands at 63 k-points) on 4 vCPUs (AMD EPYC).", "Together these used 2.8 vCPU-minutes."]}}